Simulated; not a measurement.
{"formula": "Ca6MnN5", "space_group": "P6_3/mcm", "property": "surface energy and band edges", "of": {"face": "(1 0 -1 2)", "termination": "Ca, with N at 0.23 Å beneath it as cut"}, "method": {"name": "r²SCAN on a slab, with HSE06 for the band edges that are marked so", "program": "dft", "known_error": "Magnets with a gap are untested, and on ten faces of other crystals ionisation energies were on average 0.8 eV too low in r²SCAN and 0.4 eV off in HSE06, and up to 1.7 and 1.1 too low."}, "notes": ["The slab was started in the crystal's magnetic order, and no other was tried at the face.", "The band edges are the crystal's own, and leave out the face's states in the gap.", "The moments are sizes, for each element's outermost atoms, however deep those lie. Each is within a sphere whose radius is about 0.4 of its atom's shortest bond, so a change in that bond at the face changes the value by that alone.", "The cut breaks 15.9 Ca–N (2.40 to 2.72 Å) bonds per nm², for the two new faces together.", "The slab's atoms weren't shaken in DFT, so any distortion that orders the orbitals at the face may have been missed. In our tests with a U on six faces whose ions have a choice of orbitals, shaking lowered two surface energies, by 12 and 23%.", "The slab is bare and stoichiometric. A learned potential (PET-OMat) chose its cut and starting positions, from which r²SCAN relaxed it, with its middle held. A reconstruction may have been missed.", "The remaining notes are on the crystal's structure and ground state.", "r²SCAN can choose the wrong magnetic order, or give one to a crystal that really has none."], "caution": "Some of these results are doubtful; see the notes after them.", "values": {"surface_energy_J_per_m2": 0.87, "ionisation_energy_eV": 2.39, "electron_affinity_eV": 1.07, "ionisation_energy_hse06_eV": 2.94, "electron_affinity_hse06_eV": 0.56, "gap_at_face_eV": 0.63, "filled_surface_states_above_valence_top_eV": 0.26, "empty_surface_states_below_conduction_bottom_eV": 0.42, "tensile_surface_stress_averaged_over_directions_N_per_m": 0.8, "outer_atoms_move_out_from_slab_middle_A": {"Ca": -0.07}, "moment_within_spheres_of_topmost_atoms_μB": {"Mn": 1.65}, "their_moment_within_spheres_in_the_crystal_μB": {"Mn": 1.63}}, "structure": {"cell": {"a": 6.193, "c": 12.26}, "sites": [["Ca", "12k", 0.396, 0, 0.1189], ["Mn", "2a", 0, 0, 0.25], ["N", "4d", "1/3", "2/3", 0], ["N", "6g", 0.7142, 0, 0.25]], "relaxed_in": "r²SCAN", "starting_structure": "a calculated one from the Materials Project", "slab": {"atoms": 144, "thickness_A": 24.2, "surface_cell": {"a": 6.19, "b": 16.29, "gamma": 90.0}}}, "ground_state": {"method": "r²SCAN", "program": "dft", "energy_above_hull_meV_per_atom": 0, "magnetic_order": "antiferromagnetic"}, "notes_on_the_results": {"notes": ["The lowest of the face's empty states lies only 1.50 eV under the vacuum level, and so may reach well outside the face.", "The remaining notes are on the crystal's structure and ground state.", "Without a U, the gap in r²SCAN of a compound with moments on an open d shell can be several times too narrow."]}, "run_times": {"this_property": ["The learned potential PET-OMat, first guess at the structure, which DFT may not use (48 atoms): 14 s on 4 vCPUs (AMD EPYC).", "The learned potential PET-OMat, screening and relaxations of candidate slabs, 5 runs: from 12 s (at most 96 atoms) to 9.4 min (at most 200 atoms, 5 faces) on 16 vCPUs, summing to 23 min.", "r²SCAN relaxation in a fixed cell (96 atoms, 3 k-points, spin-polarised, cell with vacuum, 6 steps): 2.0 min on 16 vCPUs (AMD EPYC).", "r²SCAN relaxation in a fixed cell (144 atoms, 4 k-points, spin-polarised, cell with vacuum, 7 steps): 17 s on one H100 GPU.", "r²SCAN single point, 3 runs (spin-polarised): from 24 s (48 atoms, 50 k-points) to 4.4 min (96 atoms, 10 k-points, cell with vacuum) on 16 vCPUs, summing to 6.2 min.", "r²SCAN single point (144 atoms, 9 k-points, spin-polarised, cell with vacuum): 5.0 min on 32 vCPUs (AMD EPYC).", "r²SCAN relaxation in a fixed cell, 4 runs (spin-polarised, cell with vacuum): from 2.0 min (48 atoms, 6 k-points, 6 steps) to 55 min (96 atoms, 24 k-points, 12 steps) on 16 vCPUs, summing to 72 min.", "r²SCAN relaxation in a fixed cell (240 atoms, 4 k-points, spin-polarised, cell with vacuum, 7 steps): 16 min on 32 vCPUs (Intel Xeon).", "r²SCAN single point, 14 runs (spin-polarised): from 14 s (48 atoms, 16 k-points) to 23 min (96 atoms, 54 k-points, cell with vacuum) on 16 vCPUs, summing to 1.7 h.", "r²SCAN single point (240 atoms, 9 k-points, spin-polarised, cell with vacuum): 21 min on 32 vCPUs (Intel Xeon).", "r²SCAN single point with band energies, 2 runs (spin-polarised): 19 s (48 atoms, 8 k-points, bands at 1 k-point) and 14 min (144 atoms, 10 k-points, bands at 14 k-points, cell with vacuum) on 16 vCPUs (Intel Xeon).", "r²SCAN single point with band energies (240 atoms, 9 k-points, bands at 14 k-points, spin-polarised, cell with vacuum): 44 min on 32 vCPUs (Intel Xeon).", "HSE06 single point (48 atoms, 8 k-points, spin-polarised): 34 s on 32 vCPUs (AMD EPYC).", "HSE06 single point, 2 runs (spin-polarised, cell with vacuum): 6.5 min (48 atoms, 8 k-points) and 13 min (96 atoms, 3 k-points) on 16 vCPUs.", "HSE06 single point, out of memory (144 atoms, 4 k-points, spin-polarised, cell with vacuum): 42 s on 16 vCPUs (Intel Xeon).", "Together these used 110 vCPU-hours and 17 s of an H100.", "These runs were for 4 cuts of its faces together."]}}